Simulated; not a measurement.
{"property": "formation energy and charge levels of a defect in a 2D semiconductor or insulator", "host": "monolayer MoSi₂N₄ (MoSi₂N₄ type (α₁))", "formula": "MoSi2N4", "defect": "In on a site of Si", "symbol": "In_Si", "series": ["Atoms on a site of Si, in monolayer MoSi₂N₄, with what is put in changing", "Monolayers with In on the site of a cation, with the host changing"], "method": "Plane-wave PAW DFT in our DFT code, on a free-standing monolayer that repeats only in its plane, with no symmetry and no vibrations. r²SCAN+rVV10 made 68 rough relaxations in a cell of 112 sites at one k-point, from different sites, remade bonds, random moves and net spins, and from the lowest neutral shapes among 120 relaxations in the learned potential PET-MAD and in another. r²SCAN+rVV10 relaxed the lowest few at each charge in the main cell of 252 sites at Γ, and HSE06, which has no dispersion here, relaxed the lowest few of those, and each charge's shape at the next. r²SCAN+rVV10 also tried HSE06's lowest. rev-vdW-DF2 relaxed only r²SCAN+rVV10's lowest, or failing that HSE06's. Each of these three functionals has its own lattice, which is held. Forces were brought under 0.025 eV/Å. The charges from −2 to +2 were tried. The screened hybrid is a single point on HSE06's structure. It is r²SCAN with a share of exact exchange that follows the sheet's calculated screening, from 10% at short range to 100% at long range. Spin–orbit coupling is only in the values that name it, which are single points with any moment along the normal. Each listed charge's lowest state in the main cell was tested by our DFT code's search for lower electronic states. A charged cell is corrected to a lone defect by our own form of the dielectric-slab correction (after Komsa and others, Phys. Rev. X 4, 031044), with r²SCAN+rVV10's static polarisabilities and the far atoms' potentials.", "lab_check_and_known_error": "This kind missed its lab check for levels, sites and ionisation energies, and passed it for the type of doping. The levels were measured by tunnelling in Mo and W dichalcogenides on substrates, while these sheets are free, and are themselves uncertain by 0.1 to 0.35 eV. With spin–orbit shifts added, HSE06's one-electron levels missed 21 measured depths by 0.30 eV on average (14% of the gap, against a mark of 10%), mostly by being shallower, and ordered 87% of clearly different pairs rightly. Its charge transition levels missed 12 by 0.29 eV (15%), the screened hybrid's by 0.27 (14%), and both ordered only 55% rightly. HSE06 had the measured type of doping in 24 of 26 cases, and the site, shape or spin in 10 of 14, some of them measured on thicker crystals, and two hosts' ionisation energies missed by 3% on average. Before doubtful measurements were set aside those were 25 of 29, 10 of 15 and, for three hosts, 6%. No formation energy was checked against a measurement. In r²SCAN+rVV10, and mostly in Mo and W dichalcogenides, a cell about twice as large moved formation energies and levels by 0.02 eV on average (under 1% of the mean energy or gap), though a shallow carrier's can move by 0.2. In that functional VASP repeated 49 formation energies to 0.02 eV on average (0.7% of their mean size), and 99 levels to under 0.01 eV (0.3% of the gap). In 59 cases from across this kind, a search with three times the starts found an HSE06 state that was over 0.1 eV lower (4% of a typical gap) at 10 of 195 charges, by up to 0.85 eV, though at none in a Mo or W dichalcogenide.", "definitions": "A defect counts as named while its guests stay near their sites and no other atom leaves its own by most of a bond. Other defects of the same atoms, such as swaps, weren't searched in full. Charge transition levels are thermodynamic, between the lowest shapes and spins found at each charge, and include the weakly screened energy of charging a sheet in vacuum. Of the band gaps, only the screened hybrid's and G₀W₀'s have that energy too, so a level just beyond another method's edge (a negative depth) can be inside a free sheet's gap. The screened hybrid's depths can be a few tenths of an eV too large, as its gap is mostly wider than G₀W₀'s and lacks spin–orbit coupling. A substrate or a dielectric would narrow the gap, and make donors and acceptors shallower. A carrier spreads over the cell if its mean weight on the outer half of the atoms is over 60% of that on all. A charge that is only such a carrier isn't counted, and a method that doesn't hold a charge has no value for its levels. A defect that is positive at mid-gap acts as a donor, and one that is negative as an acceptor, while a neutral one may still be a deep trap. There two charges are given where a level lies within 0.1 eV, and a neutral defect's spread carrier counts as given up. The screening length is 2π times the in-plane polarisability. One-electron levels are Kohn–Sham eigenvalues above that method's valence band, aligned by the far atoms with no charge correction. They're among the ten bands on either side of the last filled one, less those that spread over the cell. Without spin or spin–orbit coupling each holds two electrons. HSE06's solid reservoirs have r²SCAN+rVV10's cells, which are scaled to its own minimum unless they hold layers, chains or molecules. In a limit that is rich in one of the host's elements, the monolayer sets the other's, and no further compound is considered. A method in which the monolayer is unstable against its elements has no such limits. Heights count from the bent sheet, and nearest atoms are in Å from the defect's middle, with z along the normal. Moments are Hirshfeld's. A small v is a vacancy.", "notes": ["In_Si(-2) fits the model of its charge poorly, so its correction is less sure.", "At the charge +2, r²SCAN+rVV10 didn't hold a further hole at the defect.", "At the charge +1, r²SCAN+rVV10 didn't hold a further hole at the defect."], "host_values": {"lattice_constants_Å": {"HSE06": [2.883], "r²SCAN+rVV10": [2.89], "rev-vdW-DF2": [2.903]}, "bonds_in_HSE06_Å": {"Si–N": [1.73, 1.74], "Mo–N": [2.07]}, "band_gap_eV": {"HSE06": 2.28, "screened hybrid": 2.85, "r²SCAN+rVV10": 1.9, "rev-vdW-DF2": 1.77, "r²SCAN+rVV10 with spin–orbit coupling": 1.9, "G₀W₀ from r²SCAN, on HSE06's structure": 2.65}, "valence_band_from_the_vacuum_eV": {"HSE06": -5.79, "screened hybrid": -6.03, "r²SCAN+rVV10": -5.47, "rev-vdW-DF2": -5.58, "r²SCAN+rVV10 with spin–orbit coupling": -5.47}, "static_screening_length_in_r²SCAN+rVV10_Å": 49.4, "formation_energy_eV_per_formula_unit": {"HSE06": -7.01, "r²SCAN+rVV10": -7.9, "rev-vdW-DF2": -7.17}}, "formation_energy_when_neutral_eV": {"caution": "Some of these results are doubtful; see the notes after them.", "from solid In (I4/mmm) and diamond-structure Si": {"HSE06": 4.91, "r²SCAN+rVV10": 4.44, "rev-vdW-DF2": 4.41}, "notes_on_the_results": {"caution": ["In r²SCAN+rVV10 and rev-vdW-DF2 a carrier spreads over the cell, unlike in HSE06."]}}, "charge_with_the_Fermi_level_at_mid_gap": {"HSE06": "-1", "screened hybrid": "-1", "r²SCAN+rVV10": "-1", "rev-vdW-DF2": "-1"}, "charges_stable_within_the_gap": {"HSE06": [0, -1], "screened hybrid": [0, -1]}, "charge_transition_levels": [{"transition": "(0/-1)", "caution": "Some of these results are doubtful; see the notes after them.", "from_the_vacuum_eV": {"HSE06": -5.31, "screened hybrid": -5.24, "r²SCAN+rVV10": -5.07, "rev-vdW-DF2": -5.18, "r²SCAN+rVV10 with spin–orbit coupling": -5.07}, "above_the_valence_band_eV": {"HSE06": 0.48, "screened hybrid": 0.79, "r²SCAN+rVV10": 0.4, "rev-vdW-DF2": 0.4, "r²SCAN+rVV10 with spin–orbit coupling": 0.4}, "below_the_conduction_band_eV": {"HSE06": 1.8, "screened hybrid": 2.06, "r²SCAN+rVV10": 1.5, "rev-vdW-DF2": 1.37, "r²SCAN+rVV10 with spin–orbit coupling": 1.5}, "notes_on_the_results": {"caution": ["In the screened hybrid, r²SCAN+rVV10, rev-vdW-DF2 and r²SCAN+rVV10 with spin–orbit coupling a carrier spreads over the cell, unlike in HSE06."]}}, {"transition": "(-1/-2)", "from_the_vacuum_eV": {"HSE06": -2.93, "screened hybrid": -3.01, "r²SCAN+rVV10": -2.99, "rev-vdW-DF2": -3.22, "r²SCAN+rVV10 with spin–orbit coupling": -2.98}, "above_the_valence_band_eV": {"HSE06": 2.86, "screened hybrid": 3.02, "r²SCAN+rVV10": 2.48, "rev-vdW-DF2": 2.36, "r²SCAN+rVV10 with spin–orbit coupling": 2.49}, "below_the_conduction_band_eV": {"HSE06": -0.58, "screened hybrid": -0.17, "r²SCAN+rVV10": -0.58, "rev-vdW-DF2": -0.59, "r²SCAN+rVV10 with spin–orbit coupling": -0.59}}], "agreement_of_the_methods": "HSE06, r²SCAN+rVV10 and rev-vdW-DF2 agree on the sign of the formation energy from the elements, and span 0.50 eV, or 10% of the largest. HSE06, screened hybrid, r²SCAN+rVV10 and rev-vdW-DF2 agree on its charge at mid-gap. From the vacuum, the 4 functionals' (0/-1) levels span 0.24 eV, or 11% of HSE06's gap. From the vacuum, the 4 functionals' (-1/-2) levels span 0.29 eV, or 13% of HSE06's gap.", "states": [{"charge": 0, "method": "HSE06", "net_spin_μB": 1, "structure": "One In lies 0.38 Å outwards from a site of Si, with 4 N at 2.01 (×3) and 2.19 Å and 6 Si at 2.97 Å.", "largest_moments_μB": ["Mo 0.06", "Mo 0.06", "Mo 0.06"], "Bader_charges_e": ["In +1.67"], "one_electron_levels_in_the_gap_eV": {"HSE06": ["0.26: down, empty, 57% on Mo, 36% on N, 7% on Si"], "r²SCAN+rVV10 with spin–orbit coupling": []}, "nearest_atoms": ["In 0.00 0.00 3.39", "N 0.00 0.00 1.20", "N 1.73 -1.00 3.66", "N 0.00 1.99 3.66", "N -1.73 -1.00 3.66", "Si -1.45 2.56 3.01", "Si 1.50 -2.54 3.01", "Si 2.94 -0.03 3.01", "Si 1.45 2.56 3.01", "Si -1.49 -2.54 3.01", "Si -2.94 -0.03 3.01"]}, {"charge": -1, "method": "HSE06", "net_spin_μB": 0, "structure": "One In lies 0.35 Å outwards from a site of Si, with 4 N at 2.02 (×3) and 2.15 Å and 6 Si at 2.96 Å.", "Bader_charges_e": ["In +1.67"], "one_electron_levels_in_the_gap_eV": {"HSE06": [], "r²SCAN+rVV10 with spin–orbit coupling": []}, "charge_correction_eV": 1.11, "nearest_atoms": ["In 0.00 0.00 3.36", "N 0.00 0.00 1.21", "N 1.73 -1.00 3.68", "N 0.00 1.99 3.68", "N -1.73 -1.00 3.68", "Si -1.45 2.56 3.01", "Si 1.49 -2.53 3.01", "Si 2.94 -0.03 3.01", "Si 1.45 2.56 3.01", "Si -2.94 -0.03 3.01", "Si -1.49 -2.53 3.01"]}, {"charge": -2, "method": "HSE06", "net_spin_μB": 1, "structure": "One In lies 1.68 Å outwards from a site of Si, with 3 N at 2.12 Å. From it, that site's other neighbours are 1 N at 3.50 Å.", "largest_moments_μB": ["In 0.73", "N 0.06", "N 0.06", "N 0.06"], "Bader_charges_e": ["In +1.16"], "one_electron_levels_in_the_gap_eV": {"HSE06": ["0.07: up, filled, 59% on In, 30% on N, 6% on Mo", "0.51: up, filled, 47% on N, 44% on Mo", "0.47: down, filled, 48% on N, 47% on Mo", "2.05: down, empty, 66% on In, 26% on N, 6% on Si"], "r²SCAN+rVV10 with spin–orbit coupling": ["0.49 (×2): filled", "1.49: empty"]}, "charge_correction_eV": 4.52, "nearest_atoms": ["In 0.00 0.00 4.67", "N 0.00 0.00 1.17", "N 1.61 -0.93 3.65", "N 0.00 1.86 3.65", "N -1.61 -0.93 3.65", "Si -1.41 2.49 3.00", "Si 1.45 -2.47 3.00", "Si 2.86 -0.02 3.00", "Si 1.41 2.49 3.00", "Si -2.86 -0.02 3.00", "Si -1.45 -2.47 3.00"]}], "run_times": ["r²SCAN+rVV10 single point in our DFT code (112 atoms): 21 s on 4 vCPUs (AMD EPYC).", "r²SCAN+rVV10 rough relaxations of the search, up to eight in turn, in our DFT code, 17 runs (112 atoms): 58 to 7,591 s each on 4 vCPUs (AMD EPYC, Intel Xeon).", "relaxations with a learned potential, and not DFT (112 atoms): 12 s on one shared H100.", "relaxations with the learned potential PET-MAD, and not DFT (112 atoms): 293 s on 16 vCPUs (Intel Xeon).", "r²SCAN+rVV10 single point in our DFT code, 5 runs (252 atoms): 46 to 216 s each on 16 vCPUs (AMD EPYC, AMD EPYC 9755, Intel Xeon).", "r²SCAN+rVV10 relaxation in our DFT code, 7 runs (252 atoms): 115 to 902 s each on 16 vCPUs (AMD EPYC, Intel Xeon).", "HSE06 single point in our DFT code (252 atoms): 15 s on one H200.", "HSE06 relaxation in our DFT code, 5 runs (252 atoms): 16 to 29 s each on one H100.", "HSE06 search for a lower electronic state in our DFT code, 3 runs (252 atoms): 50 to 83 s each on one H100.", "r²SCAN+rVV10 search for a lower electronic state in our DFT code, 3 runs (252 atoms): 457 to 641 s each on 16 vCPUs (AMD EPYC 9755, Intel Xeon).", "screened hybrid single point in our DFT code (252 atoms): 31 s on one H200.", "screened hybrid single point with a search for a lower electronic state in our DFT code, 3 runs (252 atoms): 53 to 133 s each on one H100.", "rev-vdW-DF2 single point in our DFT code (252 atoms): 52 s on 16 vCPUs (AMD EPYC).", "rev-vdW-DF2 relaxation with a search for a lower electronic state in our DFT code, 3 runs (252 atoms): 136 to 834 s each on 16 vCPUs (Intel Xeon).", "r²SCAN+rVV10 spin–orbit single point in our DFT code (252 atoms): 25 s on one H200.", "r²SCAN+rVV10 spin–orbit single point with a search for a lower electronic state in our DFT code, 3 runs (252 atoms): 26 to 52 s each on one H100."]}